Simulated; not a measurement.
{"formula": "Rb3Mg2H7", "space_group": "I4/mmm", "property": "electric field gradients and quadrupole couplings", "method": {"name": "r²SCAN", "program": "dft", "known_error": "In our tests on 74 crystals, 83 quadrupole couplings of various elements lay typically 10% from the measured ones, and within 25% four times in five, though small ones can be far off."}, "notes": ["The gradients are for atoms at rest. Vzz is the tensor's principal value of largest size. A coupling is the size of eQVzz/h, for the isotope's tabulated quadrupole moment Q (Stone, IAEA, INDC(NDS)-0833, 2021). A site's number counts its element's sites in the structure's order.", "Our tests had no ²H.", "The remaining notes are on the crystal's structure and ground state.", "The gap in r²SCAN is typically 20 to 30% too narrow, by our tests."], "values": {"sites": {"Rb1": {"Vzz_1e21_V_per_m2": 0.027, "asymmetry": 0.0, "isotope": "87Rb", "quadrupole_coupling_size_MHz": 0.088, "highest_NQR_line_MHz": 0.044}, "Rb2": {"Vzz_1e21_V_per_m2": 0.93, "asymmetry": 0.0, "isotope": "87Rb", "quadrupole_coupling_size_MHz": 2.99, "highest_NQR_line_MHz": 1.5}, "Mg": {"Vzz_1e21_V_per_m2": -0.63, "asymmetry": 0.0, "Vzz_axis": "along c (towards a neighbouring H)", "isotope": "25Mg", "quadrupole_coupling_size_MHz": 3.05, "highest_NQR_line_MHz": 0.914}, "H1": {"Vzz_1e21_V_per_m2": 0.44, "asymmetry": 0.0, "isotope": "2H", "quadrupole_coupling_size_MHz": 0.03, "highest_NQR_line_MHz": 0.023}, "H2": {"Vzz_1e21_V_per_m2": 0.25, "asymmetry": 0.0, "isotope": "2H", "quadrupole_coupling_size_MHz": 0.017, "highest_NQR_line_MHz": 0.013}, "H3": {"Vzz_1e21_V_per_m2": 0.41, "asymmetry": 0.01, "isotope": "2H", "quadrupole_coupling_size_MHz": 0.028, "highest_NQR_line_MHz": 0.021}}}, "structure": {"cell": {"a": 4.126, "c": 22.327}, "sites": [["Rb", "2a", 0, 0, 0], ["Rb", "4e", 0, 0, 0.183], ["Mg", "4e", 0, 0, 0.4082], ["H", "2b", 0, 0, 0.5], ["H", "4e", 0, 0, 0.3195], ["H", "8g", 0, 0.5, 0.0917]], "relaxed_in": "r²SCAN", "starting_structure": "a calculated one, made by putting other elements into a structure from the Materials Project or the Crystallography Open Database and relaxing it with the learned potential PET-OMat"}, "ground_state": {"method": "r²SCAN", "program": "dft", "energy_above_hull_meV_per_atom": 4, "magnetic_order": "none"}, "run_times": {"this_property": ["r²SCAN single point with electric field gradients (12 atoms, 243 k-points): 11 s on 4 vCPUs (Intel Xeon)."]}}